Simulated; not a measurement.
{"formula": "Y3Al2Ge4", "space_group": "P-1", "property": "orbital make-up of the electronic states", "method": {"name": "r²SCAN, with Löwdin's projections of the states", "program": "our DFT code", "known_error": "In our tests on 61 crystals, our DFT code and VASP agreed within 0.05 eV on a centre and 1 point on a share nine times in ten, but another choice of orbitals often changes a share by 10 to 60% of itself, and typically moves a centre by 0.1 eV, or by 0.3 for an early metal's d and 0.7 for a metal's p."}, "notes": ["Our DFT code projects the states on free atoms' orbitals, made orthogonal by Löwdin's method, and our own script averages over energy, so counts and shares are approximate.", "A shell's centre is the mean energy of the middle 80% of its filled states, over all its element's atoms, and its marks are the means around their 10% and 90% points. Its count includes its share of the bonds, so a formally empty shell has one too.", "Energies are from the Fermi level, and states are counted down to −17 eV. A shell may have gaps between its marks, so its centre is a mean and needn't be a level. Weight in a distant band can pull a mark far out, and the centre too.", "Densities of states are of both spins, and are converged to about 5%, except beside narrow peaks and in dips. Those at the Fermi level are averaged over about 0.1 eV, so beside a steep edge they take in its tail.", "The rest of the states lies in shells that aren't named, such as most elements' outer s, or in no orbital, as between the atoms. Most metals' empty p shells aren't projected on, so their neighbours' counts and shares take in part of that weight.", "The d shell of Y is wide enough to take in part of the neighbours' states, so its weight in the filled states and at the Fermi level can be too high."], "caution": "The crystal's structure or ground state is in some doubt; see the notes after the results.", "values": {"filled_shells": {"Y 4d": {"electrons_per_atom": 2.2, "centre_eV": -2.64, "lower_mark_eV": -8.1, "upper_mark_eV": -0.4}, "Al 3p": {"electrons_per_atom": 2.0, "centre_eV": -4.73, "lower_mark_eV": -10.1, "upper_mark_eV": -1.3}, "Ge 4s": {"electrons_per_atom": 1.3, "centre_eV": -9.22, "lower_mark_eV": -11.2, "upper_mark_eV": -3.9}, "Ge 4p": {"electrons_per_atom": 3.0, "centre_eV": -3.44, "lower_mark_eV": -6.7, "upper_mark_eV": -1.3}}, "states_at_the_fermi_level_per_eV_per_atom": 0.39, "mean_states_per_eV_per_atom_in_ranges_from_the_fermi_level": {"−1.5 to 0 eV": 0.34, "−0.3 to 0 eV": 0.36, "0 to 0.3 eV": 0.39, "0 to 1.5 eV": 0.49}, "shares_at_the_fermi_level_percent": {"Y 4d": 45, "Ge 4p": 29, "Al 3p": 10, "Ge 4s": 6, "the rest": 9}, "states_at_the_fermi_level_per_eV_per_atom_of_its_element": {"Y 4d": 0.53, "Al 3p": 0.18, "Ge 4s": 0.056, "Ge 4p": 0.25}}, "structure": {"cell": {"a": 4.086, "b": 6.029, "c": 8.502, "alpha": 99.56, "beta": 102.69, "gamma": 108.73}, "sites": [["Y", "1a", 0, 0, 0], ["Y", "2i", 0.0766, 0.4563, 0.6982], ["Al", "2i", 0.3382, 0.0264, 0.6678], ["Ge", "2i", 0.3215, 0.2318, 0.4079], ["Ge", "2i", 0.3587, 0.6449, 0.0626]], "relaxed_in": "r²SCAN", "starting_structure": "a calculated one from the Alexandria database"}, "ground_state": {"method": "r²SCAN", "program": "our DFT code", "energy_above_hull_meV_per_atom": 97, "magnetic_order": "none"}, "notes_on_the_results": {"notes": ["Within 1.5 eV of the Fermi level the density of states, per eV and atom and averaged over about 0.1 eV, is highest (0.66) at the upper end of that range. Within 1.5 eV of the Fermi level it is lowest (0.26) at −0.75 eV.", "The remaining notes are on the crystal's structure and ground state.", "Started from a learned potential's guess instead, DFT relaxes the crystal into another form, with space group C2/m and 21.96 Å³ per atom, which is 8 meV per atom lower.", "The crystal lies 97 meV per atom above another structure of this formula, one from Alexandria in space group C2/m."]}, "run_times": {"this_property": ["Our DFT code, r²SCAN single point with density of states (9 atoms, 350 k-points, 1,728-point k-mesh for the density of states): 96 s on 16 vCPUs (Intel Xeon)."]}}